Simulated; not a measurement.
{"formula": "FeCoGa", "space_group": "P-3m1", "property": "band gap", "method": {"name": "HSE06, without phonons or spin–orbit coupling", "program": "dft", "known_error": "In our tests HSE06 closed several narrow gaps, of up to 0.3 eV, and an optical one of 0.75 eV. A zero can also be false where the real crystal has a lower symmetry."}, "notes": ["The remaining notes are on the crystal's structure and ground state.", "r²SCAN puts the magnetic metals Cr, Fe and Co too low in energy beside many of their compounds, so one that has been made can seem unstable, most of all where that element is among its competing phases.", "r²SCAN can give a metal moments that are too large, or that the real one lacks, and can choose the wrong order."], "values": {"band_gap_eV": 0.0}, "structure": {"cell": {"a": 4.084, "c": 4.968}, "sites": [["Fe", "1a", 0, 0, 0], ["Fe", "1b", 0, 0, 0.5], ["Co", "2d", "1/3", "2/3", 0.1831], ["Ga", "2d", "1/3", "2/3", 0.6932]], "relaxed_in": "r²SCAN", "starting_structure": "a calculated one from the Alexandria database"}, "ground_state": {"method": "r²SCAN", "program": "dft", "energy_above_hull_meV_per_atom": 75, "band_gap_eV": 0.0, "magnetic_order": "ferromagnetic"}, "notes_on_the_results": {"notes": ["Neither spin has a gap at the Fermi level in HSE06.", "The remaining notes are on the crystal's structure and ground state.", "The crystal's relaxation began in space group P6_3/mmc with 6 atoms in the primitive cell, and didn't keep that symmetry."]}, "run_times": {"this_property": ["HSE06 single point with band energies (6 atoms, 288 k-points, bands at 8 k-points, spin-polarised): 37 s on 16 vCPUs (AMD EPYC).", "HSE06 single point (6 atoms, 288 k-points, spin-polarised): 21 s on 16 vCPUs (AMD EPYC).", "Together these used 15 vCPU-minutes."]}}